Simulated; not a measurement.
{"formula": "KSr2SbCl8", "space_group": "P2/m", "property": "relaxed structure and formation energy", "method": {"name": "r²SCAN+rVV10", "program": "dft"}, "notes": ["A learned potential took the relaxation's first steps, and DFT finished it. No distortion of lower symmetry was looked for, except any that an order of spins or orbitals brings, so the crystal may be unstable against one.", "The values with spin–orbit coupling rest on a further run, with no atom moved. All the others leave it out.", "The hull is built from a list of measured and predicted phases of these elements, in the same method. Most of those were relaxed by a learned potential and then loosely by DFT, which in a few left the potential's cell as it was.", "A label such as Cl1 counts that element's sites, in the structure's order.", "The formation energy is relative to bcc K, fcc Sr (ferromagnetic in r²SCAN+rVV10, unlike the real metal; the moments lower that metal by about 8 meV per Sr atom), rhombohedral Sb and Cl₂ molecules.", "Our list of phases has no other structure of this formula, so none was compared.", "The gap of a halide in r²SCAN+rVV10 is typically 25 to 35% too narrow, by our tests.", "With spin–orbit coupling a gap in r²SCAN+rVV10 is usually too narrow, so it needn't be nearer the real one than the gap without."], "values": {"formation_energy_eV_per_atom": -2.139, "energy_above_hull_meV_per_atom": 89, "cohesive_energy_eV_per_atom": 3.65, "band_gap_eV": 3.34, "gap_is_direct": true, "least_direct_gap_eV": 3.34, "density_g_per_cm3": 2.75, "volume_Å3_per_atom": 31.16, "magnetic_order": "none", "formation_energy_with_spin_orbit_eV_per_atom": -2.136, "band_gap_with_spin_orbit_eV": 3.22, "least_direct_gap_with_spin_orbit_eV": 3.22, "dimensions_of_bonding": 3, "is_polar": false, "nearest_neighbours_Å": {"Sb–Cl": 2.65, "Sr–Cl": 2.82, "K–Cl": 2.95}, "neighbours": {"K": "6 Cl (2 at 2.95 and 4 at 3.11 Å) [KCl₆ octahedron, angles 72 to 108°]", "Sr": "6 Cl (2 at 2.82, 2 at 2.90 and 2 at 2.97 Å) [SrCl₆ octahedron, angles 77 to 100°]", "Sb": "6 Cl (4 at 2.65 and 2 at 2.71 Å) [SbCl₆ octahedron, angles 87 to 93°]", "Cl1": "2 Sr at 2.82 Å and 1 K at 2.95 Å", "Cl2": "1 Sb at 2.71 Å and 2 Sr at 2.97 Å", "Cl3": "1 Sb at 2.65 Å, 1 Sr at 2.90 Å and 1 K at 3.11 Å"}, "lowest_mixture_of_other_formulas": [{"formula": "SrCl2", "space_group": "Pnma", "share_of_atoms": 0.5, "formation_energy_eV_per_atom": -2.932, "structure_is_by_analogy": true}, {"formula": "K2SbCl5", "space_group": "P2_1/c", "share_of_atoms": 0.333, "formation_energy_eV_per_atom": -1.736, "structure_is_from": "the Materials Project"}, {"formula": "SbCl3", "space_group": "Pnma", "share_of_atoms": 0.167, "formation_energy_eV_per_atom": -1.099, "structure_is_from": "the Materials Project"}], "energy_above_that_mixture_meV_per_atom": 89}, "structure": {"cell": {"a": 6.457, "b": 8.89, "c": 6.515, "beta": 90.39}, "sites": [["K", "1a", 0, 0, 0], ["Sr", "2l", 0.5, 0.2483, 0.5], ["Sb", "1b", 0, 0.5, 0], ["Cl", "2m", 0.2569, 0, 0.3759], ["Cl", "2n", 0.2403, 0.5, 0.3429], ["Cl", "4o", 0.2422, 0.2836, 0.8598]], "relaxed_in": "r²SCAN+rVV10", "before_relaxation": {"source": "a calculated one from the Alexandria database", "space_group": "P2/m", "cell": {"a": 6.573, "b": 9.03, "c": 6.761, "beta": 90.12}, "sites": [["K", "1a", 0, 0, 0], ["Sr", "2l", 0.5, 0.2485, 0.5], ["Sb", "1b", 0, 0.5, 0], ["Cl", "2m", 0.2775, 0, 0.3551], ["Cl", "2n", 0.2573, 0.5, 0.3205], ["Cl", "4o", 0.2253, 0.2861, 0.8395]]}}, "notes_on_the_results": {"notes": ["Through its 6 Cl, Sr shares edges with 2 Sr, and corners with 4 Sb. Through its 6 Cl, Sb shares corners with 8 Sr. That count leaves out K.", "The SrCl₂ in the mixture lies 9 meV per atom below a measured form, which is in space group Fm-3m (COD 1541509).", "No moments survive from a start with parallel spins.", "The band gap is direct, at the zone-boundary point k = (0.5, 0.5, 0). Here k is in the reciprocal axes of the conventional cell."], "on_the_method": {"known_error": "On compounds with a large volume per atom in our tests, it missed measured formation enthalpies by 0.06 eV per atom and volumes by 1.7% on average. Its competing phases and elements may have used any of our builds. Put on one zero, their energies agreed within 0.13 meV per atom in nine of ten, but about one magnetic run in fifty ended in another state."}}, "run_times": {"relaxation_and_ground_state": ["The learned potential PET-MAD, first guess at the structure, which DFT may not use (12 atoms): 21 s on 4 vCPUs (AMD EPYC).", "r²SCAN+rVV10 single point, 2 runs (12 atoms): 12 s (3×3×3 k-mesh) and 30 s (24 k-points, spin-polarised) on 4 vCPUs (Intel Xeon).", "r²SCAN+rVV10 single point (12 atoms, 96 k-points): 8 s on 16 vCPUs (Intel Xeon).", "r²SCAN+rVV10 relaxation (12 atoms, 24 k-points, 6 steps): 10 s on 16 vCPUs (Intel Xeon).", "r²SCAN+rVV10 single point with band energies, 2 runs (12 atoms, 24 k-points): 5 s (bands at 31 k-points) and 18 s (bands at 89 k-points) on 16 vCPUs.", "r²SCAN+rVV10 single point with band energies (12 atoms, 24 k-points, bands at 20 k-points): 28 s on 4 vCPUs (Intel Xeon).", "r²SCAN+rVV10+SOC single point with band energies, 2 runs (12 atoms, 3×3×3 k-mesh): 16 s (bands at 13 k-points) and 22 s (with a search for the band edges over many further k-points) on 16 vCPUs (Intel Xeon).", "Together these used 27 vCPU-minutes."]}}